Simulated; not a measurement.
{"formula": "MgCu6Zn5", "space_group": "Cmmm", "property": "plasma frequency and Fermi velocity", "method": {"name": "r²SCAN", "program": "The DFT code and BoltzTraP2 26.3.1", "known_error": "In our tests on 28 metals, its plasma frequencies missed the measured ones by 13% in the median and were mostly too high, most of all in the magnets Fe and FeSn, at 1.7 and 2.6 times the measured."}, "notes": ["BoltzTraP2 interpolated the bands from 7498 irreducible k-points. The sums over the Fermi surface are at 300 K, without spin–orbit coupling. The plasma frequency is Drude's, unscreened. All electrons are taken to have one mean free path λ, which isn't calculated. Correlations that make electrons heavier are left out."], "structure": {"cell": {"a": 4.168, "b": 12.504, "c": 5.895}, "sites": [["Mg", "2a", 0, 0, 0], ["Cu", "4l", 0, 0.5, 0.2608], ["Cu", "8n", 0, 0.1732, 0.2562], ["Zn", "2d", 0, 0, 0.5], ["Zn", "4i", 0, 0.3362, 0], ["Zn", "4j", 0, 0.3369, 0.5]], "relaxed_in": "r²SCAN", "starting_structure": "a calculated one from the Alexandria database"}, "values": {"plasma_frequency_eV": 8.14, "rms_fermi_velocity_1e5_m_per_s": 11.9, "resistivity_times_mean_free_path_1e-16_ohm_m2": 9.11, "lowest_plasma_frequency_eV": 7.76, "highest_plasma_frequency_eV": 8.77, "resistivity_times_mean_free_path_along_best_axis_1e-16_ohm_m2": 7.92, "resistivity_times_mean_free_path_along_worst_axis_1e-16_ohm_m2": 9.88}, "ground_state": {"method": "r²SCAN", "program": "dft", "energy_above_hull_meV_per_atom": 27, "magnetic_order": "none"}, "notes_on_the_results": {"notes": ["The plasma frequency is 8.77 eV along a, 7.84 along c and 7.76 along b, with a root mean square of 8.14. On their own k-mesh, these sums have 0.23 states per eV and atom at the Fermi level.", "The resistivity times λ is 7.92 × 10⁻¹⁶ Ω m² along a, 9.83 along b and 9.88 along c, with a harmonic mean of 9.11.", "The remaining notes are on the crystal's structure and ground state.", "The crystal's relaxation began in space group P2/m with 12 atoms in the primitive cell, and ended within 0.03 Å of the higher symmetry of space group Cmmm."]}, "run_times": {"this_property": ["r²SCAN single point with band energies, 19 runs (12 atoms, 320 k-points): from 12 s (bands at 150 k-points) to 33 s (bands at 937 k-points) on 16 vCPUs (AMD EPYC), summing to 8.2 min.", "BoltzTraP2, band interpolation and Boltzmann transport, 4 runs (12 atoms, 8 bands): from 13 s (392 irreducible k-points) to 49 s (2,768 irreducible k-points) on 4 vCPUs (Intel Xeon), summing to 1.7 min.", "BoltzTraP2, band interpolation and Boltzmann transport (12 atoms, 8 bands, 7,498 irreducible k-points): 2.6 min on 32 vCPUs (Intel Xeon).", "Together these used 3.7 vCPU-hours."]}}